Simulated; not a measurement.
{"formula": "CaZrS3", "space_group": "Pnma", "property": "point defect", "of": {"defect": "Ca on Zr's site"}, "method": {"name": "r²SCAN supercell at one k-point, searched from several starting structures in PBEsol, corrected for its size, and set against HSE06's band edges", "program": "VASP 6.6.1, with our DFT code for the band edges and the permittivity, and pydefect 0.10.1 for the correction", "known_error": "This sort of defect wasn't checked systematically, but donors' levels deeper than 0.1 eV were 0.4 eV from measured ones on average, and anion vacancies' 0.6 eV, and localised holes were up to 0.8 eV too deep; formation energies were 0.5 eV off for Schottky and Frenkel pairs, nearly all in halides, and a like calculation of neutral oxygen vacancies was 0.8 eV off."}, "notes": ["Charges from 0 to −2 were calculated, in a supercell of 60 atoms whose images lie 9.6 Å apart. There, at one mean-value k-point, away from Γ, VASP relaxed nine defect structures with PBEsol, and then, with r²SCAN, the best at each charge that the defect held. A relaxation stops, often at its first step in the second functional, once it is predicted to gain under 4 meV more in the first or 8 meV in the second, and that gain is counted. One that runs out of steps may have up to 50 meV left. The size correction (after Kumagai and Oba) uses a static permittivity of 45 to 46 by axis.", "The remaining notes are on the crystal's structure and ground state.", "The gap in r²SCAN is typically 20 to 30% too narrow, by our tests."], "caution": "Some of these results are doubtful; see the notes after them.", "structure": {"cell": {"a": 7.056, "b": 9.623, "c": 6.556}, "sites": [["Ca", "4c", 0.0921, 0.25, 0.4671], ["Zr", "4a", 0, 0, 0], ["S", "4c", 0.4648, 0.25, 0.6253], ["S", "8d", 0.1904, 0.5635, 0.683]], "relaxed_in": "r²SCAN", "starting_structure": "a calculated one from the Materials Project"}, "values": {"host_band_gap_eV": 2.03, "stable_charges": [0, -1, -2], "further_charges_may_be_stable": true, "transition_levels": [{"charges": "0/-1", "above_valence_band_eV": 0.23, "below_conduction_band_eV": 1.8}, {"charges": "-1/-2", "above_valence_band_eV": 0.3, "below_conduction_band_eV": 1.73, "kind": "hole localised at the defect"}], "formation_energy_with_fermi_level_at_valence_band_top_eV": {"0": 3.02, "-1": 3.25, "-2": 3.55}, "formation_energy_with_fermi_level_in_mid_gap_eV": 1.52, "growth_for_these_energies": {"favours_the_defect": "most", "chemical_potentials_from_elements_at_0_K_eV": {"Ca": -4.65, "Zr": -4.79}, "in_equilibrium_with": ["the phases into which the crystal would decompose, in its place", "solid ZrS₂ from the Materials Project", "solid Ca₆ZrS₈ from our own calculations", "solid ZrS₃ from the Materials Project"]}, "opposite_growth": {"chemical_potentials_from_elements_at_0_K_eV": {"Ca": -3.58, "Zr": -2.65}, "in_equilibrium_with": ["the phases into which the crystal would decompose, in its place", "solid ZrS₂ from the Materials Project", "solid Ca₆ZrS₈ from our own calculations", "solid CaZr₄S₈ (structure by analogy)"], "adds_to_formation_energy_eV": 1.07}, "unpaired_electrons": {"0": 0, "-1": 1, "-2": 0}, "capture_of_a_carrier": {"charge_before": -1, "captures": "electron", "zero_phonon_line_eV": 1.73, "relaxation_energy_eV": 0.74, "mean_phonon_energy_meV": 28, "huang_rhys_factor": 26.5, "classical_barrier_to_nonradiative_capture_eV": 0.33, "emission_peak_if_radiative_eV": 0.98, "emission_width_at_300_K_eV": 0.48}}, "ground_state": {"method": "r²SCAN", "program": "our DFT code", "energy_above_hull_meV_per_atom": 29, "magnetic_order": "none"}, "notes_on_the_results": {"notes": ["Aligned by the mean electrostatic potential, HSE06's valence-band top lies 0.33 eV below r²SCAN's, and its conduction-band bottom 0.15 eV above r²SCAN's, whose gap is 1.55 eV with the supercell's settings. Unless it is said below, a deep level stays put while those edges move, so its depth changes by that edge's shift.", "At the level (−1/−2) the hole is localised on a pair of S that were 3.55 Å apart. Its energy is taken from the orbital that it empties, in the distorted cell with that orbital filled, since r²SCAN would spread it out, and moves with the valence-band top from r²SCAN to HSE06.", "At a charge of −2, it has 6 S at 2.71 Å, where Zr had 6 S at 2.56 Å. At a charge of 0, it has 6 S at 2.60 to 2.75 Å, where Zr had 6 S at 2.56 Å, and lies 0.3 Å off the site, and 2 S atoms have moved 0.8 to 0.9 Å off their sites, and two S have formed a bond of 2.12 Å. At a charge of −1 the defect has the localised hole. It is shared by two S, which close from 3.55 to 2.94 Å and hold 42% and 25% of its orbital.", "These energies put the crystal 29 meV per atom above its competing phases of other formulas, which is within the functional's error, so it is taken as level with them, which narrows the chemical potentials' range or fixes them.", "At a charge of −1 the defect can capture an electron from the conduction-band bottom, which frees 1.73 eV. The atoms then move, by 4.2 amu^½ Å in mass-weighted distance, and give 0.74 eV to phonons, so the emission peaks at 0.98 eV. Of that relaxation, 0.15 eV is the correction for the cell's size, mostly for the ions' polarisation beyond it. The motion and its forces are only those within the cell. By the forces that set off that motion, the phonons' mean energy is 28 meV, and so the Huang–Rhys factor is 27. That makes the band 0.34 eV wide at half its height in the cold, and 0.48 eV at 300 K. The two states' parabolas cross 0.33 eV up, which is the classical barrier to capture without light. Any error in HSE06's gap passes into these energies. Stiff modes rule the phonons' mean energy, so the Huang–Rhys factor is a lower bound. In our tests in GaN, this method's emission peaks were 0.15 to 0.9 eV too low.", "No run was made at a positive charge, since the search stops where PBEsol shows no level of the defect's own for more holes, so such a state isn't ruled out.", "With the Fermi level less than 0.26 eV below the conduction-band bottom its energy is below zero, so it would form until it had pushed the Fermi level back.", "The charge −1 is stable by only 0.03 eV, which is within this method's error, so it may not be stable at all. This Ca has no valence electron left to give once the defect's charge is −2, so at 0 the further holes are on the host's atoms. Only the nearest neighbours are listed, so longer bonds may be left out."]}, "run_times": {"this_property": ["Our DFT code, r²SCAN single point (20 atoms, 24 k-points): 12 s on 4 vCPUs (AMD EPYC).", "Our DFT code, HSE06 single point with band energies (20 atoms, 24 k-points, bands at 5 k-points): 3.0 min on 16 vCPUs (AMD EPYC).", "Our DFT code, r²SCAN single point with band energies (20 atoms, 54 k-points, bands at 4 k-points): 20 s on 4 vCPUs (AMD EPYC).", "Our DFT code, r²SCAN DFPT Γ-point phonons, permittivity and Born charges with their ground state (20 atoms, 36 k-points, 210-point k-mesh for the density and further k-points of its own for the field's response): 2.6 min on 16 vCPUs (AMD EPYC).", "pydefect, finite-size charge corrections, 15 runs: 2 to 3 s each on 4 vCPUs, summing to 37 s.", "Its runs, timed or not, include those on the perfect crystal, and any on an element, but not those behind its hull of competing phases."]}}